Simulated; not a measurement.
{"formula": "Na2NiCoF6", "space_group": "P2_1/c", "property": "orbital make-up of the electronic states", "method": {"name": "r²SCAN+U (U = 2.4 eV on Ni and 2.3 eV on Co), with Löwdin's projections of the states", "program": "our DFT code", "known_error": "In our tests on eleven compounds of Cr to Ni, VASP's U, which acts on other orbitals than our DFT code's, gave the d states 1 to 9 points more of the valence edge, in one made the lowest empty state another band's, and moved the d states' centre up by up to 0.4 eV and the anion's p down by up to 0.6 in the five where those were compared, while another choice of orbitals often changes a share by 10 to 60% of itself."}, "notes": ["Our DFT code projects the states on free atoms' orbitals, made orthogonal by Löwdin's method, and our own script averages over energy, so counts and shares are approximate.", "A shell's centre is the mean energy of the middle 80% of its filled states, over all its element's atoms, and its marks are the means around their 10% and 90% points. Its count includes its share of the bonds, so a formally empty shell has one too.", "What a shell has below the lowest energy that is counted, as in the 2s bands of N, O and F, is left out, so its count can be short.", "Energies are from the valence-band top, and states are counted down to −12 eV. A shell may have gaps between its marks, so its centre is a mean and needn't be a level. Weight in a distant band can pull a mark far out, and the centre too.", "The U lowers the filled states of the shell that it acts on and raises the empty ones, so these figures depend on its size.", "The shares of the highest filled and the lowest empty state are means over any states that are degenerate with them. Those within 0.3 eV can differ, since a flatter band nearby can outweigh that state.", "The rest of the states lies in shells that aren't named, such as most elements' outer s, or in no orbital, as between the atoms. Most metals' empty p shells aren't projected on, so their neighbours' counts and shares take in part of that weight.", "The remaining notes are on the crystal's structure and ground state.", "In our tests on five chlorides and bromides, the gap in r²SCAN with a U was up to 1.5 eV too narrow. We have tested no fluoride, whose gap may be several eV too narrow.", "r²SCAN+U can choose the wrong magnetic order, or give one to a crystal that really has none."], "caution": "The crystal's structure or ground state is in some doubt; see the notes after the results.", "structure": {"cell": {"a": 5.364, "b": 5.567, "c": 9.412, "beta": 125.06}, "sites": [["Na", "4e", 0.2653, 0.0608, 0.7472], ["Ni", "2a", 0, 0, 0], ["Co", "2d", 0.5, 0, 0.5], ["F", "4e", 0.1381, 0.0378, 0.2477], ["F", "4e", 0.2478, 0.7002, 0.0559], ["F", "4e", 0.3606, 0.1977, 0.0584]], "relaxed_in": "r²SCAN+U (U = 2.4 eV on Ni and 2.3 eV on Co)", "starting_structure": "a calculated one from the Alexandria database"}, "values": {"filled_shells": {"Ni 3d": {"electrons_per_atom": 8.2, "centre_eV": -2.56, "lower_mark_eV": -5.6, "upper_mark_eV": -1.2}, "Co 3d": {"electrons_per_atom": 7.1, "centre_eV": -2.16, "lower_mark_eV": -5.4, "upper_mark_eV": -0.1}, "F 2p": {"electrons_per_atom": 5.8, "centre_eV": -3.87, "lower_mark_eV": -5.6, "upper_mark_eV": -2.1}}, "shares_within_0.3_eV_of_the_valence_band_top_percent": {"Co 3d": 85, "F 2p": 14, "Ni 3d": 1, "the rest": 1}, "shares_within_0.3_eV_of_the_conduction_band_bottom_percent": {"Co 3d": 92, "F 2p": 3, "Ni 3d": 3, "the rest": 1}, "shares_of_the_highest_filled_state_percent": {"Co 3d": 79, "F 2p": 17, "Ni 3d": 4}, "shares_of_the_lowest_empty_state_percent": {"Co 3d": 96, "F 2p": 3, "the rest": 1}, "other_spins_edge_below_the_valence_band_top_eV": 0.81, "other_spins_edge_above_the_conduction_band_bottom_eV": 0.27, "top_and_bottom_have_opposite_spins": false}, "ground_state": {"method": "r²SCAN+U", "program": "our DFT code", "energy_above_hull_meV_per_atom": 3, "magnetic_order": "ferrimagnetic"}, "notes_on_the_results": {"notes": ["The remaining notes are on the crystal's structure and ground state.", "The electrons with a U may settle in several states, and this is the lowest that a search found in this cell."]}, "run_times": {"this_property": ["Our DFT code, r²SCAN+U single point with density of states (20 atoms, 100 k-points, 880-point k-mesh for the density of states, spin-polarised): 73 s on 16 vCPUs (AMD EPYC)."]}}